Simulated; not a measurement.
{"formula": "Na2Ca2NpO6", "space_group": "C2/m", "property": "Mössbauer parameters", "of": {"nucleus": "237Np"}, "method": {"name": "r²SCAN", "program": "dft", "known_error": "In our tests its isomer shifts missed 6 measured ones by 6 mm/s on average, of a range of 92."}, "notes": ["The parameters are for atoms at rest. They are calculated with harder PAW data than usual. Velocities are for the γ ray of 59.54 keV. They are calculated without the U, on the structure and in the magnetic order that r²SCAN+U gave. The coupling is eQVzz, for the ground level's tabulated quadrupole moment Q of +3886 mb (Stone, IAEA, INDC(NDS)-0833, 2021).", "The isomer shift is against NpAl₂, from the density at the nucleus by a straight line that is fitted to the measured shifts of 6 sites. So few sites, of which only one is in a metal, make the known error itself unsure. The one of Np(VI) was missed by 16 mm/s when it was left out of the fit. We haven't compared this nucleus's calculated couplings with measured ones.", "Spin–orbit coupling is left out, which can move the gradients at and beside Np. In our tests it moved some heavy elements' by next to nothing, and Bi's in Bi₂Se₃ by over half.", "The gradients are those of the magnetic state, whose order, uneven filling of the orbitals or slight distortion can give a site a gradient or an asymmetry that the structure's symmetry forbids.", "The line was fitted to shifts from −57 to +35 mm/s, so one outside that range may be further off.", "The remaining notes are on the crystal's structure and ground state.", "The ground state's moments on neptunium are the spins alone, without the orbital moments that spin–orbit coupling brings. The real moments on neptunium, and their order, may be quite different, or they may vanish.", "With spin–orbit coupling a gap in r²SCAN+U is usually too narrow, so it needn't be nearer the real one than the gap without.", "r²SCAN+U can choose the wrong magnetic order, or give one to a crystal that really has none."], "caution": "The crystal's structure or ground state is in some doubt; see the notes after the results.", "values": {"sites": {"Np": {"isomer_shift_mm_per_s": -61, "quadrupole_coupling_mm_per_s": null}}}, "structure": {"cell": {"a": 5.977, "b": 10.051, "c": 5.807, "beta": 109.87}, "sites": [["Na", "4g", 0, 0.1707, 0], ["Ca", "4h", 0, 0.3374, 0.5], ["Np", "2c", 0, 0, 0.5], ["O", "4i", 0.2195, 0, 0.2961], ["O", "8j", 0.2101, 0.1554, 0.7034]], "relaxed_in": "r²SCAN+U (U = 1 eV on Np)", "starting_structure": "a calculated one from the Alexandria database"}, "ground_state": {"method": "r²SCAN+U", "program": "dft", "energy_above_hull_meV_per_atom": 57, "magnetic_order": "ferromagnetic", "kind_of_order_is_decided_in_this_method": false}, "notes_on_the_results": {"notes": ["At Np the calculation gives a quadrupole coupling eQVzz of +63.40 mm/s, from Vzz = +32.4 at 59° to its shortest bond (to O) and η = 0.71, with Vzz in 10²¹ V/m².", "No quadrupole coupling is given as a value, since the f shell may be partly filled, and this calculation can't be relied on for which of its orbitals are filled.", "No hyperfine field is given, since at Np it usually comes mostly from the 5f electrons' orbital moment, which needs spin–orbit coupling.", "The remaining notes are on the crystal's structure and ground state.", "The magnetic order is undecided, since the lowest states are too close to rank with confidence.", "The electrons with a U may settle in several states, and this is the lowest that a search found in this cell."]}, "run_times": {"this_property": ["r²SCAN single point (11 atoms, 4×4×4 k-mesh, spin-polarised): 35 s on 4 vCPUs (Intel Xeon).", "r²SCAN single point (11 atoms, 294 k-points, spin-polarised): 34 s on 16 vCPUs (Intel Xeon).", "r²SCAN single point with electric field gradients (11 atoms, 294 k-points, spin-polarised, 800 eV cutoff): 41 s on 16 vCPUs (Intel Xeon).", "Together these used 22 vCPU-minutes."]}}